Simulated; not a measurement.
{"formula": "K2MnCrCl6", "space_group": "I4/m", "property": "altermagnetism and spin splitting", "method": {"name": "r²SCAN+U+rVV10 (U = 1.7 eV on Mn and 1 eV on Cr)", "program": "dft", "known_error": "Its classing of a given order agreed with a second analysis for all 137 antiferromagnets in our tests, so it is as sure as the calculated order and structure."}, "notes": ["In the calculated order, spins are parallel out to 4.79 Å, and opposed in all of the Cr–Mn pairs at 5.28 Å and in none of the Cr–Cr pairs at 6.78 Å. The real crystal's pattern can be another.", "The remaining notes are on the crystal's structure and ground state.", "In our tests on five chlorides and bromides, the gap in r²SCAN with a U was up to 1.5 eV too narrow.", "r²SCAN+U+rVV10 can choose the wrong magnetic order, or give one to a crystal that really has none."], "structure": {"cell": {"a": 6.779, "c": 10.567}, "sites": [["K", "4d", 0, 0.5, 0.25], ["Mn", "2a", 0, 0, 0], ["Cr", "2b", 0, 0, 0.5], ["Cl", "4e", 0, 0, 0.2355], ["Cl", "8h", 0.1956, 0.3198, 0]], "relaxed_in": "r²SCAN+U+rVV10 (U = 1.7 eV on Mn and 1 eV on Cr)", "starting_structure": "a calculated one from the Alexandria database"}, "values": {"is_altermagnet": false, "largest_spin_moment_within_a_sphere_μB": 4.44}, "ground_state": {"method": "r²SCAN+U+rVV10", "program": "dft", "energy_above_hull_meV_per_atom": 19, "magnetic_order": "antiferromagnetic"}, "notes_on_the_results": {"notes": ["It isn't an altermagnet, since a translation takes one spin's atoms to the other's, which makes the two spins' bands the same at every k-point. None of the orders that were searched is one."]}}